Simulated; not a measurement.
{"formula": "CePd2Sn2", "space_group": "P2_1/m", "property": "altermagnetism and spin splitting", "method": {"name": "r²SCAN", "program": "dft", "known_error": "Its classing of a given order agreed with a second analysis for all 137 antiferromagnets in our tests, so it is as sure as the calculated order and structure."}, "notes": ["These values belong to the calculated collinear order, which may well not be the real one, and another order would have others.", "The values leave out spin–orbit coupling.", "The remaining notes are on the crystal's structure and ground state.", "r²SCAN leaves the 4f electron of trivalent Ce at the Fermi level, which can make an insulator a metal. A partly filled 4f shell has several states in r²SCAN, and a calculation can end in one that is up to 0.1 eV per atom above the lowest.", "r²SCAN can give a metal moments that are too large, or that the real one lacks, and can choose the wrong order."], "caution": "The crystal's structure or ground state is in some doubt; see the notes after the results.", "structure": {"cell": {"a": 4.64, "b": 4.617, "c": 10.503, "beta": 91.29}, "sites": [["Ce", "2e", 0.239, 0.25, 0.2446], ["Pd", "2e", 0.2558, 0.25, 0.6289], ["Pd", "2e", 0.7889, 0.25, 0.001], ["Sn", "2e", 0.2798, 0.25, 0.8767], ["Sn", "2e", 0.7499, 0.25, 0.5004]], "relaxed_in": "r²SCAN", "starting_structure": "a calculated one from the Materials Project"}, "values": {"is_altermagnet": false, "largest_spin_moment_within_a_sphere_μB": 1.04}, "ground_state": {"method": "r²SCAN", "program": "dft", "energy_above_hull_meV_per_atom": 0, "magnetic_order": "antiferromagnetic", "kind_of_order_is_decided_in_this_method": false}, "notes_on_the_results": {"notes": ["In the calculated order, spins are parallel out to 4.62 Å, and opposed in all of the Ce–Ce pairs at 4.64 Å and in none at 6.01 Å. The real crystal's pattern can be another.", "It isn't an altermagnet, since a translation takes one spin's atoms to the other's, which makes the two spins' bands the same at every k-point. None of the orders that were searched is one.", "The remaining notes are on the crystal's structure and ground state.", "The crystal's relaxation began in space group P4/nmm with 10 atoms in the primitive cell, and didn't keep that symmetry.", "The magnetic order is undecided, since the lowest states are too close to rank with confidence."]}}